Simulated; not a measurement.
{"formula": "SrCuSb", "space_group": "P6_3/mmc", "property": "orbital make-up of the electronic states", "method": {"name": "r²SCAN+rVV10, with Löwdin's projections of the states", "program": "our DFT code", "known_error": "In our tests on 61 crystals, our DFT code and VASP agreed within 0.05 eV on a centre and 1 point on a share nine times in ten, but another choice of orbitals often changes a share by 10 to 60% of itself, and typically moves a centre by 0.1 eV, or by 0.3 for an early metal's d and 0.7 for a metal's p."}, "notes": ["Our DFT code projects the states on free atoms' orbitals, made orthogonal by Löwdin's method, and our own script averages over energy, so counts and shares are approximate.", "A shell's centre is the mean energy of the middle 80% of its filled states, over all its element's atoms, and its marks are the means around their 10% and 90% points. Its count includes its share of the bonds, so a formally empty shell has one too.", "Energies are from the valence-band top, and states are counted down to −12 eV, or −17 for Sb 5s and Sb 5p. A shell may have gaps between its marks, so its centre is a mean and needn't be a level. Weight in a distant band can pull a mark far out, and the centre too.", "The shares of the highest filled and the lowest empty state are means over any states that are degenerate with them. Those within 0.3 eV can differ, since a flatter band nearby can outweigh that state.", "The rest of the states lies in shells that aren't named, such as most elements' outer s, or in no orbital, as between the atoms. Most metals' empty p shells aren't projected on, so their neighbours' counts and shares take in part of that weight.", "The empty d shell of Sr is projected on for the shares, and not for the counts.", "The d shell of Sr is wide enough to take in part of the neighbours' states, so its weight in the filled states can be too high.", "These states are calculated without spin–orbit coupling, which would split Sb 5p, and could mix or swap the make-up of the band edges."], "caution": "The crystal's structure or ground state is in some doubt; see the notes after the results.", "structure": {"cell": {"a": 4.494, "c": 8.807}, "sites": [["Sr", "2a", 0, 0, 0], ["Cu", "2c", "1/3", "2/3", 0.25], ["Sb", "2d", "1/3", "2/3", 0.75]], "relaxed_in": "r²SCAN+rVV10", "starting_structure": "a calculated one from the Materials Project"}, "values": {"filled_shells": {"Cu 3d": {"electrons_per_atom": 9.8, "centre_eV": -3.43, "lower_mark_eV": -4.1, "upper_mark_eV": -2.5}, "Sb 5s": {"electrons_per_atom": 1.7, "centre_eV": -10.1, "lower_mark_eV": -10.6, "upper_mark_eV": -7.2}, "Sb 5p": {"electrons_per_atom": 4.7, "centre_eV": -3.1, "lower_mark_eV": -5.2, "upper_mark_eV": -1.5}}, "shares_within_0.3_eV_of_the_valence_band_top_percent": {"Sb 5p": 66, "Cu 3d": 20, "Sr 4d": 8, "the rest": 7}, "shares_within_0.3_eV_of_the_conduction_band_bottom_percent": {"Sr 4d": 70, "Sb 5p": 6, "Cu 3d": 2, "the rest": 22}, "shares_of_the_highest_filled_state_percent": {"Sb 5p": 73, "Cu 3d": 20, "the rest": 7}, "shares_of_the_lowest_empty_state_percent": {"Sr 4d": 67, "Sb 5p": 6, "the rest": 26}}, "ground_state": {"method": "r²SCAN+rVV10", "program": "our DFT code", "energy_above_hull_meV_per_atom": 0, "magnetic_order": "none"}, "notes_on_the_results": {"notes": ["The remaining notes are on the crystal's structure and ground state.", "In r²SCAN+rVV10, a gap as narrow as this crystal's is often half the real one, or less."]}, "run_times": {"this_property": ["Our DFT code, r²SCAN+rVV10 single point with density of states, 2 runs (6 atoms, 256 k-points, 1,372-point k-mesh for the density of states): 9 to 13 s each on 16 vCPUs (AMD EPYC).", "Of these, the runs added for the analysis of the shells used 3.5 vCPU-minutes.", "Of these, the runs added for the analysis of the band edges used 2.4 vCPU-minutes."]}}